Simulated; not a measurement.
{"material": "Fm-3m BaF₂(111) on Fm-3m HfN(100)", "what": "A dielectric film's permittivity, and the inverse capacitance of its ideal interface, calculated in r²SCAN+rVV10", "check_against_measurements": "The interface capacitance from this method failed its check against measurements, so it is only an ideal, abrupt interface's and shouldn't be taken for a real device's. On six measured capacitors it did worse than guessing, being about 60 m²/F too low for two of amorphous Al₂O₃, for which sapphire stood in, and from 7 too low to 9 too high for the others. The permittivities were far better than guessing, but also missed the bars that were set beforehand: the static one through a few crystals with soft modes, and the electronic one narrowly.", "cell": {"method": "Both lattices are from r²SCAN+rVV10 in VASP, and the electrode is strained to fit the film. This is the pair's smallest fit, whose faces needn't be those that would grow. The learned potential PET-MAD, with D3's dispersion, relaxed 32 placings and chose the endings and how the two lie. r²SCAN+rVV10 in our DFT code then relaxed the stack to 0.01 eV/Å, within any symmetry that it nearly had, and with the electrode's last 3 Å held where that potential left it. The DFT runs have no spin. It wasn't searched for unstable modes, and nothing tests whether the two would react.", "film": {"bulk_lattice_lengths_A": [6.155, 6.155, 6.155], "atoms": 54, "thickness_between_outer_atoms_A": 20.0, "plane_at_the_interface_before_relaxing": "3 F"}, "electrode": {"bulk_lattice_lengths_A": [4.514, 4.514, 4.514], "atoms": 50, "thickness_between_outer_atoms_A": 9.3, "plane_at_the_interface_before_relaxing": "5 Hf and 5 N", "strain_in_the_plane": "+0.2% and −3.6%"}, "shortest_distance_across": "2.13 Å, from the electrode's Hf to the film's F"}, "definitions": "The permittivity is along the film's normal. For a film of thickness t, 1/C per area is t/(ε ε₀) plus this one interface's inverse capacitance, and a capacitor's other interface adds its own. t counts from where the film would begin if all its atoms had the density of its middle, and each Å by which that plane is moved into the film adds 11.29/ε m²/F. A negative value only means that the film acts thinner than t. The added oxide thickness is the same quantity in Å of SiO₂. The electrode's imperfect screening is included. A small part of that, the Fermi level's rise within its bands, was worked out from its levels outside the program. Here t counts from 1.58 Å above the electrode's highest atom. Our DFT code's own output counts t from the input's dielectric_boundary, midway between the two sides, and lacks that small part, so it prints another value.", "with_relaxed_ions": {"method": "r²SCAN+rVV10, on 6×3 k-points with 0.15 eV of Gaussian smearing. A charged sheet over the film draws in 3×10¹² holes per cm², and the values come from a straight line through the potential's change in the film. The ions relax in its field, at 0 K, with the film free along its normal and in shear but clamped in its plane. Constant forces cancel those that the first relaxation left. Electrons were tried first, with frozen ions, and gave no value.", "program": "Our DFT code (PAW, 500 eV)", "known_error": "The permittivity was a median of 4% from measurements at room temperature, on 39 crystals, but four of the five measured above 30 came out 18 to 110% too high. The inverse capacitance failed its check, and in trials on about 40 stacks a thicker film, a tighter relaxation or an electrode's finer k-mesh moved it by up to 0.8 m²/F, but for one that then fell into another structure.", "warnings": ["Some of these results are doubtful; see the notes after them."], "errors_from_the_lines_bend_and_any_leak_alone": {"permittivity": 0.03, "inverse_capacitance_m2_per_F": 0.07}, "static_permittivity": 7.42, "inverse_interface_capacitance_m2_per_F": -1.4, "added_oxide_thickness_A": -0.5, "notes_on_the_results": {"warnings": ["Relaxing the ions changes the inverse capacitance by 5 m²/F. So large a step can come from a soft shift of the whole film, which depends on this cell's own bonding."]}}, "with_frozen_ions": {"method": "r²SCAN+rVV10, on 6×3 k-points with 0.15 eV of Gaussian smearing. A charged sheet over the film draws in 3×10¹² holes per cm², and the values come from a straight line through the potential's change in the film. The ions are frozen. Electrons were tried first, with frozen ions, and gave no value.", "program": "Our DFT code (PAW, 500 eV)", "known_error": "The permittivity was 5% too high on average, against 36 measured crystals. This inverse capacitance wasn't compared with measurements. A k-mesh twice as fine moved it by up to 0.3 m²/F on ten electrodes. VASP repeated it within 0.5 on five of the six stacks that had a value in both codes.", "errors_from_the_lines_bend_and_any_leak_alone": {"permittivity": 0.02, "inverse_capacitance_m2_per_F": 0.5}, "electronic_permittivity": 2.31, "inverse_interface_capacitance_m2_per_F": -6.4, "added_oxide_thickness_A": -2.2}, "bulk_crystal": {"method": "The dielectric response of the film's bulk crystal in r²SCAN+rVV10, along the film's normal, at 0 K and in a fixed cell", "program": "our DFT code", "known_error": "Against measurements, the electronic value was 5% too high on average (41 crystals). The static one was a median of 5% off (43), but up to 60% too high where a mode is soft, and over three times too high in rutile.", "pressure_at_this_lattice_GPa": 0.2, "static_permittivity": 7.33, "electronic_permittivity": 2.3}, "structure": {"about": "As relaxed above. The first 54 atoms are the film's.", "cell_in_the_plane_A": [[4.352, 0.0], [-2.176, 11.308]], "symbols": "F Ba F F Ba F F Ba F F Ba F F Ba F F Ba F F Ba F F Ba F F Ba F F Ba F F Ba F F Ba F F Ba F F Ba F F Ba F F Ba F F Ba F F Ba F Hf N Hf N Hf N Hf N Hf N Hf N Hf N Hf N Hf N Hf N Hf N Hf N Hf N Hf N Hf N Hf N Hf N Hf N Hf N Hf N Hf N Hf N Hf N Hf N Hf N", "positions_A": "-2.18 11.46 37.28; 2.18 1.40 36.48; 0.00 2.66 35.57; 2.18 1.40 33.84; 0.00 2.66 32.93; 0.00 0.15 32.03; 0.00 2.66 30.26; 0.00 0.15 29.36; 2.18 1.40 28.46; 0.00 0.15 26.68; 2.18 1.39 25.78; 0.00 2.66 24.90; 2.18 1.38 23.10; 0.00 2.66 22.23; 2.18 11.46 21.26; 0.00 2.68 19.56; 0.00 0.27 18.63; 2.18 1.61 17.49; 2.18 3.92 37.28; 0.00 5.17 36.47; 2.18 6.43 35.56; 0.00 5.17 33.84; 2.18 6.43 32.92; 2.18 3.91 32.04; 2.18 6.43 30.25; 2.18 3.91 29.37; 0.00 5.17 28.48; 2.18 3.90 26.70; 0.00 5.16 25.83; 2.18 6.43 24.96; 0.00 5.16 23.16; 2.18 6.43 22.31; 2.18 3.91 21.32; 2.18 6.41 19.78; 2.18 3.98 18.63; 0.00 4.54 17.40; 0.00 7.69 37.28; 2.18 8.94 36.47; 0.00 10.20 35.56; 2.18 8.94 33.84; 0.00 10.20 32.92; 0.00 7.69 32.03; 0.00 10.20 30.25; 0.00 7.69 29.36; 2.18 8.95 28.46; 0.00 7.69 26.69; 2.18 8.95 25.79; 0.00 10.19 24.87; 2.18 8.96 23.11; 0.00 10.18 22.17; 0.00 7.68 21.29; 0.00 10.21 19.47; 0.00 7.41 18.60; 2.18 6.50 17.31; 2.18 1.91 6.22; 0.00 1.91 6.00; 0.00 1.91 8.39; 2.18 1.91 8.38; 2.18 1.92 10.65; 0.00 1.92 10.68; 0.00 1.93 12.97; 2.18 1.92 12.95; 2.18 1.86 15.23; 0.00 1.90 15.32; 2.18 6.44 6.22; 0.00 6.44 6.00; 0.00 6.44 8.39; 2.18 6.43 8.38; 2.18 6.43 10.64; 0.00 6.43 10.66; 0.00 6.43 12.93; 2.18 6.43 12.92; 2.18 6.48 15.18; 0.00 6.47 15.23; 0.00 4.17 6.22; 2.18 4.17 6.00; 2.18 4.17 8.39; 0.00 4.17 8.38; 0.00 4.17 10.65; 2.18 4.17 10.69; 2.18 4.17 12.98; 0.00 4.17 12.95; 0.00 4.20 15.22; 2.18 4.17 15.31; 2.18 10.96 6.22; 0.00 10.96 6.00; 0.00 10.96 8.39; 2.18 10.96 8.38; 2.18 10.97 10.63; 0.00 10.96 10.65; 0.00 10.97 12.90; 2.18 10.96 12.89; 2.18 10.92 15.07; 0.00 10.96 15.21; 0.00 8.70 6.22; 2.18 8.70 6.00; 2.18 8.70 8.39; 0.00 8.70 8.38; 0.00 8.70 10.63; 2.18 8.70 10.64; 2.18 8.69 12.89; 0.00 8.70 12.90; 0.00 8.75 15.11; 2.18 8.69 15.17"}, "notes_on_the_results": {"warnings": ["At the interface, 1 F of the film's atoms lost at least half of their bonds within it."]}, "run_times": ["structure search with the learned potential PET-MAD and D3 (104 atoms): 167 s on 16 vCPUs (AMD EPYC).", "r²SCAN+rVV10 relaxation of the stack in our DFT code (104 atoms): 744 s on 16 vCPUs (AMD EPYC).", "r²SCAN+rVV10 gating of the stack with frozen ions in our DFT code, 2 runs (104 atoms): 861 to 952 s each on 16 vCPUs (AMD EPYC).", "r²SCAN+rVV10 gating of the stack with relaxed ions in our DFT code (104 atoms): 2,251 s on 32 vCPUs (AMD EPYC).", "r²SCAN+rVV10 dielectric response of the bulk crystal in our DFT code (3 atoms): 16 s on 16 vCPUs (AMD EPYC)."]}